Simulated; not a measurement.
{"formula": "Rb2UO2Cl4", "space_group": "C2/m", "property": "orbital make-up of the electronic states", "method": {"name": "r²SCAN+rVV10, with Löwdin's projections of the states", "program": "our DFT code", "known_error": "In our tests on 61 crystals, our DFT code and VASP agreed within 0.05 eV on a centre and 1 point on a share nine times in ten, but another choice of orbitals often changes a share by 10 to 60% of itself, and typically moves a centre by 0.1 eV, or by 0.3 for an early metal's d and 0.7 for a metal's p."}, "notes": ["Our DFT code projects the states on free atoms' orbitals, made orthogonal by Löwdin's method, and our own script averages over energy, so counts and shares are approximate.", "A shell's centre is the mean energy of the middle 80% of its filled states, over all its element's atoms, and its marks are the means around their 10% and 90% points. Its count includes its share of the bonds, so a formally empty shell has one too.", "What a shell has below the lowest energy that is counted, as in the 2s bands of N, O and F, is left out, so its count can be short.", "Energies are from the valence-band top, and states are counted down to −12 eV, or −17 for Rb 4p. A shell may have gaps between its marks, so its centre is a mean and needn't be a level. Weight in a distant band can pull a mark far out, and the centre too.", "In reality the 5f states of U are much changed by spin–orbit coupling and by correlation, which are left out, so their figures are only a rough guide.", "The shares of the highest filled and the lowest empty state are means over any states that are degenerate with them. Those within 0.3 eV can differ, since a flatter band nearby can outweigh that state.", "The rest of the states lies in shells that aren't named, such as most elements' outer s, or in no orbital, as between the atoms. Most metals' empty p shells aren't projected on, so their neighbours' counts and shares take in part of that weight.", "The d shell of U is wide enough to take in part of the neighbours' states, so its weight in the filled states can be too high.", "These states are calculated without spin–orbit coupling, which would split Rb 4p.", "The remaining notes are on the crystal's structure and ground state.", "Where empty 5f levels set the gap, that in r²SCAN+rVV10 can be far narrower than a hybrid functional's, and we haven't tested it against measurement.", "With spin–orbit coupling a gap in r²SCAN+rVV10 is usually too narrow, so it needn't be nearer the real one than the gap without."], "values": {"filled_shells": {"Rb 4p": {"electrons_per_atom": 6.0, "centre_eV": -8.47, "lower_mark_eV": -8.5, "upper_mark_eV": -8.4}, "U 6d": {"electrons_per_atom": 1.8, "centre_eV": -2.77, "lower_mark_eV": -3.2, "upper_mark_eV": -1.7}, "U 5f": {"electrons_per_atom": 2.7, "centre_eV": -1.67, "lower_mark_eV": -2.5, "upper_mark_eV": -0.5}, "O 2p": {"electrons_per_atom": 4.4, "centre_eV": -2.56, "lower_mark_eV": -3.8, "upper_mark_eV": -1.0}, "Cl 3p": {"electrons_per_atom": 5.5, "centre_eV": -1.15, "lower_mark_eV": -2.3, "upper_mark_eV": -0.3}}, "shares_within_0.3_eV_of_the_valence_band_top_percent": {"Cl 3p": 83, "O 2p": 8, "U 5f": 6, "the rest": 3}, "shares_within_0.3_eV_of_the_conduction_band_bottom_percent": {"U 5f": 93, "Cl 3p": 6, "the rest": 1}, "shares_of_the_highest_filled_state_percent": {"Cl 3p": 80, "O 2p": 9, "U 5f": 7, "the rest": 4}, "shares_of_the_lowest_empty_state_percent": {"U 5f": 100}}, "structure": {"cell": {"a": 11.343, "b": 7.479, "c": 5.557, "beta": 100.81}, "sites": [["Rb", "4i", 0.3344, 0, 0.681], ["U", "2a", 0, 0, 0], ["O", "4i", 0.1239, 0, 0.2501], ["Cl", "8j", 0.1058, 0.2597, 0.7892]], "relaxed_in": "r²SCAN+rVV10", "starting_structure": "a calculated one, made by putting other elements into a structure from the Materials Project or the Crystallography Open Database and relaxing it with the learned potential PET-OMat"}, "ground_state": {"method": "r²SCAN+rVV10", "program": "our DFT code", "energy_above_hull_meV_per_atom": 0, "magnetic_order": "none"}, "notes_on_the_results": {"notes": ["The highest energy at which Rb 4p holds most of the states is −8.39 eV, and the next band begins 5.00 eV above that."]}, "run_times": {"this_property": ["Our DFT code, r²SCAN+rVV10 single point with density of states (9 atoms, 80 k-points, 810-point k-mesh for the density of states): 29 s on 16 vCPUs (Intel Xeon)."]}}